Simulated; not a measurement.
{"formula": "Ag2B2SeS3", "space_group": "C2", "property": "point defect", "of": {"defect": "S on Se's site"}, "method": {"name": "HSE06 supercell at one k-point, with the atoms held where r²SCAN left them after a search in PBEsol, and corrected for its size", "program": "VASP 6.6.1, with our DFT code for the band gap and the permittivities, and pydefect 0.10.1 for the correction"}, "notes": ["Charges from +2 to −2 were calculated, in a supercell of 48 atoms whose images lie 9.8 Å apart. There, at one mean-value k-point, away from Γ, VASP relaxed 16 defect structures with PBEsol, and then, with r²SCAN, the best at each charge that the defect held. A relaxation stops, often at its first step in the second functional, once it is predicted to gain under 4 meV more in the first or 8 meV in the second, and that gain is counted. One that runs out of steps may have up to 50 meV left. The size correction (after Kumagai and Oba) uses a static permittivity of 9.3 to 10.5 by axis.", "An electron that might trap itself beside it wasn't sought. Only the nearest neighbours are listed, so longer bonds may be left out.", "The remaining notes are on the crystal's structure and ground state.", "r²SCAN puts Cu's and Ag's filled d levels too high, so such a compound's gap is typically 0.6 to 1.1 eV too narrow, and can close."], "caution": "Some of these results are doubtful; see the notes after them.", "structure": {"cell": {"a": 10.075, "b": 5.472, "c": 5.699, "beta": 121.21}, "sites": [["Ag", "4c", 0.1391, 0, 0.8991], ["B", "4c", 0.1289, 0.463, 0.3893], ["Se", "2a", 0, 0.6348, 0], ["S", "2b", 0, 0.296, 0.5], ["S", "4c", 0.2593, 0.2235, 0.3529]], "relaxed_in": "r²SCAN", "starting_structure": "a guess, made by putting other elements into a known structure and scaling its cell"}, "values": {"host_band_gap_eV": 2.75, "stable_charges": [0, -2], "further_charges_may_be_stable": true, "transition_levels": [{"charges": "0/-2", "above_valence_band_eV": 2.48, "below_conduction_band_eV": 0.27}]}, "ground_state": {"method": "r²SCAN", "program": "our DFT code", "energy_above_hull_meV_per_atom": 83, "magnetic_order": "none"}, "notes_on_the_results": {"notes": ["VASP then ran HSE06 on three of the defect's structures and on the perfect cell, with the atoms held. Those are the states that were stable in r²SCAN or might become so, and the hybrid hasn't tested any other charge. The valence-band top is the perfect cell's highest level, moved by r²SCAN's step from its k-point to the true top, and the gap of 2.7 eV is HSE06's by our DFT code.", "As the Fermi level rises through the gap, the defect's charge goes from 0 to −2. (0/−2) lies 2.48 eV above the valence-band top and 0.27 eV below the conduction-band bottom. It takes more than one electron at once, but there the charge −1 lies 0.06 eV higher, so near that a negative U isn't shown. No positive state was found to be stable in the gap.", "Counting from the valence-band top, the study from r²SCAN's energies, in the same gap, has (0/−2) at 2.37 eV.", "At a charge of 0, it has 2 B at 2.00 Å and 2 Ag at 2.56 to 2.62 Å, where Se had 2 B at 2.12 Å and 2 Ag at 2.67 Å. At a charge of −2, it has 2 B at 1.89 to 1.93 Å and 1 Ag at 2.51 Å, where Se had 2 B at 2.12 Å and 2 Ag at 2.67 Å (of which 1 Ag is now 2.93 Å away), and lies 0.3 Å off the site, and one B atom has moved 1.3 Å towards the defect's site.", "That near the conduction-band bottom, and at so high a charge, (0/−2) may not lie in the gap at all, given the error of the correction for the cell's size.", "HSE06 often makes so wide a gap too narrow, by a few tenths of an eV or, in the widest, by over 2 eV, so levels may lie further from one edge or both than is given, and one just inside the true gap may be missed."], "on_the_method": {"known_error": "This sort of defect wasn't checked systematically, but donors' levels deeper than 0.1 eV were 0.3 eV from measured ones on average, and anion vacancies' 0.5 eV."}}, "run_times": {"this_property": ["Our DFT code, r²SCAN single point (8 atoms, 72 k-points): 8 s on 4 vCPUs (Intel Xeon).", "Our DFT code, HSE06 single point with band energies (8 atoms, 75 k-points, bands at 6 k-points): 50 s on 16 vCPUs (Intel Xeon).", "Our DFT code, r²SCAN single point with band energies (8 atoms, 135 k-points, bands at 4 k-points): 12 s on 4 vCPUs (Intel Xeon).", "Our DFT code, r²SCAN DFPT Γ-point phonons, permittivity and Born charges with their ground state (8 atoms, 120 k-points, further k-points of its own for the field's response): 37 s on 16 vCPUs (AMD EPYC).", "pydefect, finite-size charge corrections, 16 runs: 2 to 3 s each on 4 vCPUs, summing to 36 s.", "Its runs, timed or not, include those on the perfect crystal, and the semilocal search for the defect's structures."]}}